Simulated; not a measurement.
{"formula": "Na2AgAsS4", "space_group": "I-4", "property": "effective masses", "method": {"name": "r²SCAN+rVV10 without spin–orbit coupling or phonons, as the bare bands' conductivity masses, averaged over each edge's carriers at 300 K", "program": "The DFT code and BoltzTraP2 26.3.1", "known_error": "In our tests against HSE06 with spin–orbit coupling, r²SCAN's mean masses were 8% off for the electrons of 12 semiconductors and 13% off for the holes of nine, which were mostly too light."}, "notes": ["A carrier's mass is the harmonic mean over directions.", "The distance to the next band is the least at one k-point, among the states within 0.1 eV of the edge.", "Coordinates of k are in the reciprocal axes of the conventional cell.", "The remaining notes are on the crystal's structure and ground state.", "r²SCAN+rVV10 puts Cu's and Ag's filled d levels too high, so such a compound's gap is typically 0.6 to 1.1 eV too narrow, and can close."], "caution": "The crystal's structure or ground state is in some doubt; see the notes after the results.", "values": {"electron_mass_mₑ": 1.1, "electron_masses_by_direction_mₑ": {"in the ab plane": 1.2, "along c": 0.95}, "electron_density_of_states_mass_mₑ": 1.1, "effective_density_of_conduction_states_at_300_K_per_cm3": 2.9e+19, "conduction_bottom_at": "zone-boundary point k = (0, 0, 1)", "distance_to_the_next_conduction_band_eV": 1.96, "hole_mass_mₑ": 1.2, "hole_masses_by_direction_mₑ": {"in the ab plane": 0.97, "along c": 2.9}, "hole_density_of_states_mass_mₑ": 1.4, "effective_density_of_valence_states_at_300_K_per_cm3": 4.1e+19, "valence_top_at": "zone-boundary point k = (0, 0, 1)", "distance_to_the_next_valence_band_eV": 0.75}, "structure": {"cell": {"a": 7.064, "c": 7.253}, "sites": [["Na", "2a", 0, 0, 0], ["Na", "2c", 0, 0.5, 0.25], ["Ag", "2b", 0, 0, 0.5], ["As", "2d", 0, 0.5, 0.75], ["S", "8g", 0.1687, 0.31, 0.5797]], "relaxed_in": "r²SCAN+rVV10", "starting_structure": "a calculated one from the Alexandria database"}, "ground_state": {"method": "r²SCAN+rVV10", "program": "dft", "energy_above_hull_meV_per_atom": 30, "magnetic_order": "none"}, "notes_on_the_results": {"notes": ["The remaining notes are on the crystal's structure and ground state.", "The crystal's relaxation moved far from the starting structure."]}, "run_times": {"this_property": ["r²SCAN+rVV10 single point with band energies, 2 runs (8 atoms, 4×4×4 k-mesh): 14 s (bands at 46 k-points) and 34 s (bands at 97 k-points) on 4 vCPUs (Intel Xeon).", "r²SCAN+rVV10 single point with band energies, 3 runs (8 atoms, 4×4×4 k-mesh): from 8 s to 16 s (both of those: bands at 320 k-points) on 16 vCPUs, summing to 34 s.", "BoltzTraP2, band interpolation and Boltzmann transport (8 atoms, 2 bands, 281 irreducible k-points): 3 s on 4 vCPUs (AMD EPYC).", "Together these used 12 vCPU-minutes."]}}